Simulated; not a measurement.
{"formula": "GaN", "space_group": "P6_3mc", "property": "point defect", "of": {"defect": "interstitial Au"}, "method": {"name": "DD-RSH-CAM supercell at one k-point, with the atoms relaxed from where r²SCAN left them after a search in PBEsol, and corrected for its size, with r²SCAN's changes of energy in a larger supercell of 140 atoms", "program": "VASP 6.6.1, with our DFT code for the band gap and the permittivities, and pydefect 0.10.1 for the correction", "known_error": "Only four levels of V to Ni in semiconductors were checked, which were 0.5 eV from measured ones on average and up to 1.2; those tests had no larger supercell, no relaxation in the hybrid and no 4d or 5d guest. This method failed a later check on impurities of many sorts, though it would have passed without the cases in Ge. It missed 6 of 24 measured levels, and we allowed at most a fifth. With each missed one put at a band edge, it was off by 19% of the gap on average, and a guess of mid-gap by 28%. That leaves out 82 more, which it hadn't settled or hadn't been run for. Of the 17 in hosts other than Ge it missed 3, and was off by 14%, against that guess's 25%."}, "notes": ["Charges from +3 to −1 were calculated, in a supercell of 72 atoms whose images lie 9.5 Å apart. There, at one mean-value k-point, away from Γ, VASP relaxed 17 defect structures with PBEsol, and then, with r²SCAN, the best at each charge that the defect held. A relaxation stops, often at its first step in the second functional, once it is predicted to gain under 4 meV more in the first or 8 meV in the second, and that gain is counted. One that runs out of steps may have up to 50 meV left. The size correction (after Kumagai and Oba) uses a static permittivity of 9.6 to 10.6 by axis.", "Where Au has a partly filled d or f shell, its levels are less sure, since its starting structures and spins come from semilocal functionals, and a hybrid too can misplace such a shell.", "Each charge's spin was chosen at a k-point that splits degenerate levels, and in PBEsol unless another came close there, so a higher one may be the true one. Only its likeliest places were calculated, so a lower one may have been missed. Only the nearest neighbours are listed, so longer bonds may be left out.", "Spin–orbit coupling is left out, though it is strong in the 5d shell of Au, so any level or spin that involves that shell is less sure.", "The remaining notes are on the crystal's structure and ground state.", "The gap in r²SCAN is typically 20 to 30% too narrow, by our tests."], "caution": "Some of these results are doubtful; see the notes after them.", "values": {"host_band_gap_eV": 3.63, "stable_charges": [1, 0], "further_charges_may_be_stable": true, "transition_levels": [{"charges": "+1/0", "above_valence_band_eV": null, "below_conduction_band_eV": null}]}, "structure": {"cell": {"a": 3.183, "c": 5.183}, "sites": [["Ga", "2b", "1/3", "2/3", 0], ["N", "2b", "1/3", "2/3", 0.3768]], "relaxed_in": "r²SCAN", "starting_structure": "a calculated one from the Materials Project"}, "ground_state": {"method": "r²SCAN", "program": "our DFT code", "energy_above_hull_meV_per_atom": 0, "magnetic_order": "none"}, "notes_on_the_results": {"notes": ["VASP then relaxed the perfect cell and six of the defect's structures in DD-RSH-CAM, on the same lattice. The perfect cell's atoms hardly moved. The valence-band top is the perfect cell's highest level, moved by r²SCAN's step from its k-point to the true top, and the gap of 3.6 eV is DD-RSH-CAM's by our DFT code. DD-RSH-CAM's share of exact exchange falls from 100% at short range to 18% at long range, which is the inverse of the crystal's electronic permittivity, and is half way between at 0.3 Å.", "A charge of +2 isn't counted, since in r²SCAN the last carrier at +2 lies on the host, and is repelled by the defect.", "With r²SCAN, VASP also relaxed the states that are stable or nearly so in a larger supercell, of 140 atoms whose images lie 12.2 Å apart, and corrected them likewise. That changed their energies by −0.27 eV at +2, −0.36 eV at +1 and −0.31 eV at 0. DD-RSH-CAM wasn't run in that cell, and its energies at those charges are given the same changes.", "As the Fermi level rises through the gap, the defect's charge seems to go from +2 to +1, then 0. (+2/+1) isn't settled, and came out 0.55 eV above the valence-band top and 3.08 eV below the conduction-band bottom. (+1/0) isn't settled: at a charge of 0, the study in r²SCAN, with self-interaction taken out, traps its electron, and the hybrid binds it less than that study does, and by under 0.6 eV if at all, starting from a structure from that study. It isn't known whether the defect can turn negative.", "Counting from the valence-band top, the study from r²SCAN's energies, in HSE06's gap of 3.2 eV, has (+2/+1) at 0.13 eV; (+1/0) at 2.68 eV. That puts (+2/+1) 3.07 eV and (+1/0) 0.52 eV below HSE06's conduction-band bottom. That study's energy at a charge of 0 isn't plain r²SCAN's, whose self-interaction tends to spread a carrier. The trapped electron's energy is taken from its orbital, as calculated in the same structure without that carrier. Not all of that study's levels are settled.", "At a charge of +2, with one unpaired electron and 68% of the atoms' spin on one N, it has 2 N at 1.93 to 2.08 Å and 1 Ga at 2.29 Å, and one N atom has moved 0.8 Å away from it. At a charge of +1, it has 2 N at 1.96 to 2.04 Å and 1 Ga at 2.25 Å, and one Ga atom has moved 0.8 Å away from it.", "At a charge of −1 it can rearrange, but the best such structure that was found misses being stable by 0.78 eV where it comes nearest: it has 3 N at 2.22 to 2.62 Å and 5 Ga at 2.33 to 2.68 Å, and 2 N atoms have moved 0.8 Å off their sites.", "The defect's own relaxation in DD-RSH-CAM gained 0.28 eV at +3, 0.07 eV at +2, 0.02 eV at +1 and 0.03 eV at −1. With self-interaction taken out, the study in r²SCAN traps an electron 0.52 eV from the conduction-band bottom, at a charge of 0. Methods can differ by half an eV or more on such a carrier, even on one structure.", "The following capture's numbers are only for information, and aren't settled, since one of its two states isn't counted as stable. At a charge of +2 the defect can capture an electron from the conduction-band bottom, which frees 3.08 eV. The atoms then move, by 3.7 amu^½ Å in mass-weighted distance, and give 1.01 eV to phonons, so the emission peaks at 2.07 eV. Of that relaxation, 0.19 eV is the correction for the cell's size, mostly for the ions' polarisation beyond it. The motion and its forces are only those within the cell. By the forces that set off that motion, the phonons' mean energy is 44 meV, and so the Huang–Rhys factor is 23. That makes the band 0.49 eV wide at half its height in the cold, and 0.60 eV at 300 K. The two states' parabolas cross 1.1 eV up, which is the classical barrier to capture without light. Any error in DD-RSH-CAM's gap passes into these energies.", "These further numbers aren't settled. A state at a charge of 0 isn't counted, since a carrier is bound less than in r²SCAN with its self-interaction taken out. If it is counted, then by DD-RSH-CAM's own states, at +3, +2, +1, 0 and −1, (+1/0) lies 0.23 eV below the conduction-band bottom.", "No starting structure put a second electron into the first one's distortion, so a state with two may lie lower than any here, which would deepen its level or add one.", "The functionals r²SCAN, HSE06 and DD-RSH-CAM agree that this defect can turn positive (a donor level), and that it is stable at a charge of +1 and 0. A level counts here however deep it is, and needn't dope the crystal. Further charges may be stable in each. No level has a value in two of them. These results aren't independent: each hybrid starts from r²SCAN's structures and spins and tries no other charge, and r²SCAN takes HSE06's band edges.", "Across a series of dopants between the atoms in this crystal, r²SCAN, HSE06 and DD-RSH-CAM mostly agree on the trend of the levels that all three give as values. Among 7 dopants, 11 pairs of those levels have the same charges and lie at least 5% of the gap apart in some functional, and all three put 10 of these pairs in the same order. That leaves out any level that one of them doesn't settle, on which they may agree less. On whether a dopant can turn positive, negative, both or neither anywhere in the gap, they agree for 10 of the 10 whose stable charges all three give."]}, "run_times": {"this_property": ["Our DFT code, r²SCAN DFPT permittivity and Born charges with their ground state (4 atoms, 486 k-points, further k-points of its own for the field's response): 12 s on 4 vCPUs (Intel Xeon).", "Our DFT code, RPA@r²SCAN dielectric matrix at one q-point with its ground state (4 atoms, 18 k-points, 408 empty bands, 150 eV screening cutoff): 4 s on 4 vCPUs (AMD EPYC).", "Our DFT code, DD-RSH-CAM single point (4 atoms, 245 k-points): 9 s on 16 vCPUs (AMD EPYC).", "Our DFT code, r²SCAN single point (4 atoms, 245 k-points): 5 s on 4 vCPUs (AMD EPYC).", "Our DFT code, HSE06 single point (4 atoms, 245 k-points): 9 s on 16 vCPUs (AMD EPYC).", "Our DFT code, r²SCAN single point with band energies (4 atoms, 486 k-points, bands at 4 k-points): 3 s on 4 vCPUs (AMD EPYC).", "Our DFT code, r²SCAN DFPT Γ-point phonons, permittivity and Born charges with their ground state (4 atoms, 486 k-points, further k-points of its own for the field's response): 17 s on 4 vCPUs (AMD EPYC).", "pydefect, finite-size charge corrections, 33 runs: 2 to 3 s each on 4 vCPUs, summing to 80 s.", "Its runs, timed or not, include those on the perfect crystal, and the semilocal search for the defect's structures."]}}